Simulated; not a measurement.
{"formula": "LaMgIrIn3", "space_group": "Pmma", "property": "optical response and colour of a metal", "method": {"name": "r²SCAN", "program": "dft", "known_error": "In our tests on 21 metals, its reflectance near 633 nm missed the measured one by 4 percentage points in the median, but by 19 to 28 in copper, TiN and AuAl₂, and in an earlier test by 38 in VN."}, "notes": ["The spectrum is that of independent particles, without local fields or spin–orbit coupling. The free electrons' damping isn't calculated, but taken as 0.1 eV. The transitions between bands are smeared by 0.1 eV, and their lifetimes, which would smooth peaks and dips, are left out.", "A reflectance is a flat surface's at normal incidence, and the colour is that of its mirror reflection in daylight. They and ε are means over polarisations. The film is free-standing and has that mean ε, and the sunlight is AM1.5G. The sphere is far smaller than the wavelength, and a value for a range is a mean over photon energy.", "r²SCAN misplaces the f levels of La, so the transitions from or to them are unreliable.", "The lowest plasmon is taken as the first energy at which ε₁ rises through zero with an ε₂ under 2, or under 5 if that zero is sharp. The strongest peak of energy loss can lie far higher. Over 8 eV ε₁ often grazes zero, so the plasmon can be many eV wide, and another zero could have counted. Its energy hasn't been tested against measurement."], "structure": {"cell": {"a": 8.396, "b": 4.392, "c": 7.473}, "sites": [["La", "2e", 0.25, 0, 0.3962], ["Mg", "2a", 0, 0, 0], ["Ir", "2e", 0.25, 0, 0.7918], ["In", "2f", 0.25, 0.5, 0.0505], ["In", "4j", 0.0582, 0.5, 0.6967]], "relaxed_in": "r²SCAN", "starting_structure": "a guess, made by putting other elements into another crystal's structure, and relaxing or resizing it with learned potentials"}, "values": {"unscreened_plasma_energy_of_free_electrons_eV": 3.52, "least_unscreened_plasma_energy_over_polarisations_eV": 3.42, "polarisation_of_plasmon_and_onset": "none, as they are those of the mean ε", "lowest_plasmon_eV": 12.53, "interband_onset_eV": null, "reflectance_percent": {"450 nm": 51, "550 nm": 60, "633 nm": 58, "650 nm": 58}, "permittivity_at_633_nm": {"ε1": 2.0, "ε2": 28}, "interband_ε2": {"0.5 eV": 22, "0.75 eV": 16, "1 eV": 16, "1.25 eV": 28, "1.5 eV": 31, "2 eV": 27, "3 eV": 14, "5 eV": 6.9}, "colour_CIELAB": {"L*": 81, "a*": -3, "b*": 6, "C*": 7}, "sunlight_absorbed_by_an_opaque_piece_percent": 45, "daylight_through_a_10_nm_film_percent": 19, "width_of_hyperbolic_range_eV": 0.0, "absorption_of_a_small_sphere_in_water_um2_per_um3": {"400 to 700 nm": 14, "700 to 1350 nm": 3.6}, "mean_interband_ε2_from_800_to_2500_nm": 22}, "ground_state": {"method": "r²SCAN", "program": "dft", "energy_above_hull_meV_per_atom": 0, "magnetic_order": "none"}, "notes_on_the_results": {"notes": ["The free electrons' plasma energy is 3.52 eV (3.4 along a, 3.7 along b and 3.5 along c). The mean ε₁ first rises through zero at 0.71 eV, but with an ε₂ of 20 that is too damped to count as a plasmon. The lowest zero that is sharp, or has little loss, is the plasmon at 12.53 eV.", "Up to 8 eV, the mean ε₂ of the transitions between bands has a local peak of 31 at 1.6 eV. It is already over 1 at 0.3 eV, the lowest energy that is looked at, so no onset is given. A clear window, in which it stays under 1 just above the plasmon, is looked for only where the plasmon lies under 5 eV.", "At 633 nm, by axis, ε is 3.9 + 29i along a, 5.0 + 25i along b and −2.7 + 29i along c. Depending on the polarisation, it reflects 58% along a, 55% along b and 61% along c, a contrast of 7 points by the unrounded values.", "The absorption of a small sphere of it in water has no strong, clear peak between 0.5 and 5 eV, but rises to 78 μm² per μm³ by 5 eV. The sphere's plasmon needs ε₁ near −3.5 and a small ε₂.", "From 3.02 eV to 3.50 eV, ε₁ is negative for one polarisation and positive for another, and that is the widest of several such stretches. But to count as hyperbolic it has to be larger in size than ε₂ in both, and no such range is 0.05 eV wide. Within that stretch it comes nearest at 3.28 eV, where ε is −0.52 + 12i along a, −2.1 + 14i along b and 0.77 + 14i along c."]}, "run_times": {"this_property": ["r²SCAN single point with independent-particle optics (12 atoms, 224 k-points, 112-point k-mesh for the optics, 190 bands, k·p interpolation between the k-points): 2.0 min on 4 vCPUs (AMD EPYC)."]}}